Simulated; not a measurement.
{"formula": "Rh2SnAs", "space_group": "Pmn2_1", "property": "plasma frequency and Fermi velocity", "method": {"name": "r²SCAN", "program": "The DFT code and BoltzTraP2 26.3.1", "known_error": "In our tests on 28 metals, its plasma frequencies missed the measured ones by 13% in the median and were mostly too high, most of all in the magnets Fe and FeSn, at 1.7 and 2.6 times the measured."}, "notes": ["BoltzTraP2 interpolated the bands from 252 irreducible k-points. The sums over the Fermi surface are at 300 K, without spin–orbit coupling. The plasma frequency is Drude's, unscreened. All electrons are taken to have one mean free path λ, which isn't calculated. Correlations that make electrons heavier are left out."], "values": {"plasma_frequency_eV": 3.35, "rms_fermi_velocity_1e5_m_per_s": 6.31, "resistivity_times_mean_free_path_1e-16_ohm_m2": 28.6, "lowest_plasma_frequency_eV": 2.15, "highest_plasma_frequency_eV": 4.63, "resistivity_times_mean_free_path_along_best_axis_1e-16_ohm_m2": 15.6, "resistivity_times_mean_free_path_along_worst_axis_1e-16_ohm_m2": 70.3}, "structure": {"cell": {"a": 3.697, "b": 5.792, "c": 6.321}, "sites": [["Rh", "2a", 0, 0.2293, 0], ["Rh", "2a", 0, 0.7638, 0.1004], ["Sn", "2a", 0, 0.552, 0.7141], ["As", "2a", 0, 0.0596, 0.3811]], "relaxed_in": "r²SCAN", "starting_structure": "a calculated one from the Open Quantum Materials Database"}, "ground_state": {"method": "r²SCAN", "program": "dft", "energy_above_hull_meV_per_atom": 48, "magnetic_order": "none"}, "notes_on_the_results": {"notes": ["The plasma frequency is 4.63 eV along a, 2.79 along c and 2.15 along b, with a root mean square of 3.35. On their own k-mesh, these sums have 0.18 states per eV and atom at the Fermi level.", "The resistivity times λ is 15.6 × 10⁻¹⁶ Ω m² along a, 37.4 along c and 70.3 along b, with a harmonic mean of 28.6.", "The remaining notes are on the crystal's structure and ground state.", "The crystal lies 48 meV per atom above another structure of this formula, one from Alexandria in space group P2_1/c."]}, "run_times": {"this_property": ["r²SCAN single point with band energies (8 atoms, 320 k-points, bands at 105 k-points): 20 s on 4 vCPUs (Intel Xeon).", "r²SCAN single point with band energies, 2 runs (8 atoms, 320 k-points): 12 s (bands at 320 k-points) and 16 s (bands at 252 k-points) on 16 vCPUs.", "BoltzTraP2, band interpolation and Boltzmann transport, 2 runs (8 atoms, 5 bands): 3 s (105 irreducible k-points) and 3 s (252 irreducible k-points) on 4 vCPUs (AMD EPYC).", "Together these used 9.2 vCPU-minutes."]}}